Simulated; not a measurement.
{"formula": "Nd2Te3", "space_group": "Pnma", "property": "the gap and the moments in a hybrid functional", "method": {"name": "a hybrid functional, starting from the crystal as relaxed in r²SCAN+rVV10", "program": "dft", "settings": {"hybrid": "PBE0"}, "run_in": "PBE0", "as_run": ["The DFT code calculated the crystal as relaxed in r²SCAN+rVV10, with no atom moved, in PBE0, which has 25% exact exchange at every range, with the rest of exchange and correlation from PBE."], "in_general": "Bands and any moments are made self-consistent in the hybrid from the ground state's magnetic order, with atoms held and without spin–orbit coupling. The less a crystal screens, the more exact exchange it needs. In our tests against 125 nonmagnetic solids' measured gaps, HSE06 was mostly nearer where PBE0 gave under 5 eV, which averaged 0.5 too wide. PBE0 was nearer above. Beyond 6.5 eV both fell short. The DFT code gives the levels and the moments, and our own scripts find the band edges among them.", "caveats": ["The 4f electrons of Nd are held in the core, so these bands lack their levels, some of which may really lie inside a gap.", "Spin–orbit coupling, which is left out, may narrow this gap. In our tests on 257 tellurides, pooled over methods from PBE and r²SCAN to hybrids and G₀W₀, it took 0.2 eV off the gap in the median, and up to 0.6.", "Our PAW files hold the 4f electrons of Nd in the core, as those of a trivalent ion, so its 4f moments and levels are left out unless a method treats that shell by name."]}, "notes": ["The DFT code calculated the crystal as relaxed in r²SCAN+rVV10, with no atom moved, in PBE0, which has 25% exact exchange at every range, with the rest of exchange and correlation from PBE.", "The 4f electrons of Nd are held in the core, so these bands lack their levels, some of which may really lie inside a gap."], "structure": {"cell": {"a": 12.294, "b": 4.411, "c": 11.982}, "sites": [["Nd", "4c", 0.0166, 0.25, 0.1874], ["Nd", "4c", 0.1961, 0.25, 0.4985], ["Te", "4c", 0.1193, 0.25, 0.9428], ["Te", "4c", 0.2748, 0.25, 0.1982], ["Te", "4c", 0.4569, 0.25, 0.8764]], "relaxed_in": "r²SCAN+rVV10", "starting_structure": "a measured one from the Crystallography Open Database"}, "values": {"band_gap_by_PBE0_in_eV": 0.97}, "notes_on_the_results": {"notes": ["Band gap (PBE0): 0.97 eV, direct, at Γ. Spin–orbit coupling, which is left out, may narrow this gap. In our tests on 257 tellurides, pooled over methods from PBE and r²SCAN to hybrids and G₀W₀, it took 0.2 eV off the gap in the median, and up to 0.6. r²SCAN+rVV10's own gap is 0.14 eV, and direct."]}, "run_times": {"this_calculation": ["PBE0 single point (20 atoms, 20 k-points): 2.3 min on 32 vCPUs (AMD EPYC).", "PBE0 single point with band energies, 2 runs (20 atoms, 20 k-points): 4.5 min (bands at 2 k-points) and 4.8 min (bands at 5 k-points) on 32 vCPUs.", "Together these used 6.2 vCPU-hours."]}}